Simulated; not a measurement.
{"formula": "Zr2CoPt9", "space_group": "P4/mmm", "property": "relaxed structure and formation energy", "method": {"name": "r²SCAN", "program": "our DFT code", "known_error": "On magnetic metals in our tests, it missed measured formation enthalpies by 0.08 eV per atom and volumes by 2% on average. Its competing phases and elements may have used any of our builds. Put on one zero, their energies agreed within 0.13 meV per atom in nine of ten, but about one magnetic run in fifty ended in another state."}, "notes": ["A learned potential took the relaxation's first steps, and DFT finished it. No distortion of lower symmetry was looked for, except any that an order of spins or orbitals brings, so the crystal may be unstable against one.", "The values with spin–orbit coupling rest on a further run, with no atom moved and the spins started along c. All the others leave it out. In our tests on six compounds, our DFT code and VASP differed by 0.01 eV per atom on average in the coupling's effect on the formation energy.", "The hull is built from a list of measured and predicted phases of these elements, in the same method. Most of those were relaxed by a learned potential and then loosely by DFT, which in a few left the potential's cell as it was.", "In our tests the cohesive energies of 22 transition metals missed by 0.4 eV per atom on average, and a compound carries its elements' errors in proportion.", "The states at the Fermi level are averaged over about 0.1 eV.", "A label such as Pt1 counts that element's sites, in the structure's order.", "The formation energy is relative to ω-Zr (lower in r²SCAN than its usual form), ferromagnetic fcc Co (lower in r²SCAN than its usual form) and fcc Pt.", "Our list of phases has no other structure of this formula, so none was compared.", "r²SCAN puts the magnetic metals Cr, Fe and Co too low in energy beside many of their compounds, so one that has been made can seem unstable, most of all where that element is among its competing phases. In our tests, the formation energies of CoSb, Co₂P, Zr₂Co, HfCo₂, FeGe, FeSi and Cr₃Si lay about 0.1 to 0.2 eV per atom above measured ones, but those of Pt's alloys with Cr or Fe (CrPt₃, FePt, FePt₃ and Fe₃Pt) lay about as far below.", "r²SCAN can give a metal moments that are too large, or that the real one lacks, and can choose the wrong order."], "structure": {"cell": {"a": 3.985, "c": 11.873}, "sites": [["Zr", "2g", 0, 0, 0.3262], ["Co", "1a", 0, 0, 0], ["Pt", "1c", 0.5, 0.5, 0], ["Pt", "2e", 0, 0.5, 0.5], ["Pt", "2h", 0.5, 0.5, 0.3307], ["Pt", "4i", 0, 0.5, 0.1605]], "relaxed_in": "r²SCAN", "before_relaxation": {"source": "a calculated one from the Alexandria database", "space_group": "P4/mmm", "cell": {"a": 4.005, "c": 11.995}, "sites": [["Zr", "2g", 0, 0, 0.3264], ["Co", "1a", 0, 0, 0], ["Pt", "1c", 0.5, 0.5, 0], ["Pt", "2e", 0, 0.5, 0.5], ["Pt", "2h", 0.5, 0.5, 0.3305], ["Pt", "4i", 0, 0.5, 0.1596]]}}, "values": {"formation_energy_eV_per_atom": -0.784, "energy_above_hull_meV_per_atom": 7, "cohesive_energy_eV_per_atom": 6.39, "band_gap_eV": 0.0, "states_at_fermi_level_per_eV_per_atom": 0.59, "unenhanced_sommerfeld_coefficient_mJ_per_K2_per_mol_of_atoms": 1.39, "density_g_per_cm3": 17.59, "volume_Å3_per_atom": 15.71, "magnetic_order": "antiferromagnetic", "kind_of_order_is_decided_in_this_method": true, "net_moment_μB_per_formula_unit": 0.0, "formation_energy_with_spin_orbit_eV_per_atom": -0.756, "band_gap_with_spin_orbit_eV": 0.0, "states_at_fermi_level_with_spin_orbit_per_eV_per_atom": 0.59, "dimensions_of_bonding": 3, "is_polar": false, "nearest_neighbours_Å": {"Co–Pt": 2.76, "Pt–Pt": 2.76, "Zr–Pt": 2.8}, "neighbours": {"Zr": "12 Pt (4 at 2.80, 4 at 2.82 and 4 at 2.87 Å) [cuboctahedron]", "Co": "12 Pt (8 at 2.76 and 4 at 2.82 Å) [cuboctahedron]", "Pt1": "8 Pt at 2.76 Å and 4 Co at 2.82 Å [cuboctahedron]", "Pt2": "8 Pt (4 at 2.82 and 4 at 2.83 Å) and 4 Zr at 2.87 Å [cuboctahedron]", "Pt3": "4 Zr at 2.82 Å and 8 Pt (4 at 2.83 and 4 at 2.84 Å) [cuboctahedron]", "Pt4": "2 Co at 2.76 Å, 8 Pt (2 at 2.76, 4 at 2.82 and 2 at 2.84 Å) and 2 Zr at 2.80 Å [cuboctahedron]"}, "shortest_distances_of_other_pairs_Å": {"Zr–Co": 3.87, "Zr–Zr": 3.99, "Co–Co": 3.99}, "lowest_mixture_of_other_formulas": [{"formula": "ZrPt3", "space_group": "P6_3/mmc", "share_of_atoms": 0.6, "formation_energy_eV_per_atom": -1.119, "structure_is_from": "the Materials Project"}, {"formula": "CoPt2", "space_group": "I4/mmm", "share_of_atoms": 0.25, "formation_energy_eV_per_atom": -0.152, "structure_is_from": "Alexandria"}, {"formula": "ZrPt8", "space_group": "I4/mmm", "share_of_atoms": 0.15, "formation_energy_eV_per_atom": -0.544, "structure_is_from": "the Materials Project"}], "energy_above_that_mixture_meV_per_atom": 7}, "run_times": {"relaxation_and_ground_state": ["The learned potential PET-OMat, first guess at the structure, which DFT may not use (12 atoms): 13 s on 4 vCPUs (AMD EPYC).", "Our DFT code, r²SCAN single point, 6 runs (12 atoms): from 15 s (243 k-points, light settings) to 49 s (196 k-points, spin-polarised, light settings) on 4 vCPUs, summing to 3.0 min.", "Our DFT code, r²SCAN single point, 7 runs (spin-polarised): from 16 s (24 atoms, 100 k-points, light settings) to 55 s (12 atoms, 486 k-points) on 16 vCPUs, summing to 3.6 min.", "Our DFT code, r²SCAN relaxation, 2 runs (spin-polarised): 22 s (24 atoms, 98 k-points, 4 steps) and 26 s (12 atoms, 196 k-points, 5 steps) on 16 vCPUs.", "Our DFT code, r²SCAN single point with band energies (24 atoms, 324 k-points, bands at 77 k-points, spin-polarised): 96 s on 16 vCPUs (Intel Xeon).", "Our DFT code, r²SCAN single point with density of states (24 atoms, 50 k-points, 400-point k-mesh for the density of states, spin-polarised): 54 s on 16 vCPUs (Intel Xeon).", "Our DFT code, r²SCAN+SOC single point with density of states (24 atoms, 50 k-points, 400-point k-mesh for the density of states): 2.4 min on 16 vCPUs (Intel Xeon).", "Together these used 2.7 vCPU-hours."]}}